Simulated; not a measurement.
{"formula": "Na2PmHoS4", "space_group": "P2/m", "property": "refractive index and optical absorption", "method": {"name": "r²SCAN by independent particles, moved to HSE06's gap, without excitons, local fields, phonons or spin–orbit coupling", "program": "our DFT code", "known_error": "We have no test with 4f electrons held in the core, and in our tests on 54 other crystals with direct gaps over 1.2 eV, it missed the refractive index measured below the gap by 3% on average."}, "notes": ["The 4f electrons of Pm and Ho are held in the core, so every transition from or to them is missing, and the real crystal can absorb light below these onsets.", "The onsets share the error of HSE06's gap. In our tests on six semiconductors with 4f electrons in the core, HSE06's gap was narrower than the measured one, mostly an edge of absorption, by 0.35 eV on average and by up to 0.6.", "The remaining notes are on the crystal's structure and ground state.", "Pm and Ho are calculated as trivalent, with their 4f electrons held in the core, so those moments and levels are left out. Their PAW files are pslibrary's, regenerated with an added f projector that was set by agreement with VASP.", "The gap in r²SCAN is usually too narrow, but the 4f levels that are left out, above all Pr's and Tb's, can really lie inside a wide gap, and make the real one narrower still."], "structure": {"cell": {"a": 6.968, "b": 4.021, "c": 7.024, "beta": 109.3}, "sites": [["Na", "1a", 0, 0, 0], ["Na", "1e", 0.5, 0.5, 0], ["Pm", "1f", 0, 0.5, 0.5], ["Ho", "1g", 0.5, 0, 0.5], ["S", "2m", 0.2518, 0, 0.7323], ["S", "2n", 0.2643, 0.5, 0.2714]], "relaxed_in": "r²SCAN", "starting_structure": "a calculated one from the Alexandria database"}, "values": {"refractive_index_at_long_wavelengths": 2.23, "electronic_permittivity": 4.97, "refractive_index_at_589_nm": 2.34, "refractive_index_at_589_nm_by_polarisation": {"perpendicular to the ab plane": 2.24, "along b": 2.39, "along a": 2.39}, "birefringence_at_long_wavelengths": 0.122, "birefringence_at_589_nm": 0.152, "abbe_number": 14, "onset_of_direct_absorption_at_1_per_μm_eV": 3.78, "onset_above_band_gap_eV": 0.66, "onset_of_direct_absorption_at_10_per_μm_eV": 3.9, "direct_absorption_at_589_nm_per_μm": 0, "efficiency_of_an_ideal_solar_cell_0.5_μm_thick_by_direct_absorption_percent": 0.7}, "ground_state": {"method": "r²SCAN", "program": "our DFT code", "energy_above_hull_meV_per_atom": 5, "magnetic_order_without_4f_moments": "none"}, "notes_on_the_results": {"notes": ["Every transition is moved up by 0.54 eV, which makes the least direct gap 3.13 eV, as in HSE06. That is also its band gap, to within 0.02 eV.", "The transition across r²SCAN's least direct gap, at Γ, is weak: its Kane energy 2|p|²/m is 0.05 eV, as a mean over polarisations. That is summed over the 2 transitions within about 0.03 eV of the lowest. The first transition at that point whose mean Kane energy is 1 eV or more lies 0.76 eV higher.", "Direct absorption that is under 1 per μm, but can still matter in a thick piece, begins at the least direct gap of 3.13 eV.", "Some polarisation reaches 1 per μm at 3.74 eV, and at 3.83 eV all of them do, a spread of 0.09 eV. The first polarisation lies along b and the last along c, 90° apart.", "Up to 10 eV, the mean ε₂, smoothed by 0.1 eV, has peaks of 7.8 at 4.5 eV and 9.7 at 7.2 eV.", "Sunlight (AM1.5G) offers 1.3 mA/cm² above the band gap of 3.12 eV, of which a film 500 nm thick on a mirror, with no reflection at its front, absorbs 0.3. With only the radiative loss of a perfect absorber with that gap, a film's efficiency would be 0.7%."]}, "run_times": {"this_property": ["Our DFT code, HSE06 single point with band energies (8 atoms, 54 k-points, bands at 6 k-points): 5.4 min on 16 vCPUs (Intel Xeon).", "Our DFT code, r²SCAN single point with independent-particle optics (8 atoms, 96 k-points, 24-point k-mesh for the optics, 77 bands, k·p interpolation between the k-points): 75 s on 4 vCPUs (Intel Xeon).", "Our DFT code, r²SCAN single point with independent-particle optics (8 atoms, 96 k-points, 1 k-point for the optics, 27 empty bands): 12 s on 4 vCPUs (Intel Xeon).", "Together these used 92 vCPU-minutes."]}}